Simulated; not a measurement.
{"material": "amorphous SiO₂/largely crystalline HfO₂ with an oxide layer of 75% Tl and 25% Ti", "family": "dipole layers between amorphous silica and largely crystalline hafnia", "design": {"dopant": "Tl", "codopant": "Ti", "share": 25}, "added_cations_1e14_per_cm2": {"Ti": 1.81, "Tl": 5.44}, "method": "Learned potentials made this structure. NEP89 quenched the two films, and PET-MAD relaxed them, and then, with every mass set to 25 u, melted the middle of the stack at 5000 K, held it at 3200 K for 4.5 ps, cooled it to 1400 K in 9 ps and then to 100 K, and relaxed it. r²SCAN at 500 eV (PAW, Γ point, dipole correction) then relaxed it for up to 12 steps, towards 0.12 eV/Å. Atoms tagged 0 stayed where the potentials put them, and those tagged 2 moved as one body. The undoped stacks' and crystalline oxides' values were calculated beforehand in the DFT code, with the same PAW files. A threshold shift is the vacuum step of a blank, which is the same stack with a layer of HfO₂, less this stack's.", "check_against_measurements": "This method missed its check: for six elements, differences between mean shifts were 0.32 V off, where 0.25 was allowed and predicting no change gives 0.44. That supports a large change's direction, and not its size. The other quantities are unchecked. Measured with Ti alone, in other stacks: about +0.25 V for 1 nm of its oxide (Maeng et al., Applied Physics Letters 96, 082905, 2010). No measured shift was compared for Tl.", "limits": "There is no silicon channel, gate metal or fixed charge, and the layer was put at the interface by hand. The potentials have no explicit long-range electrostatics. PET-MAD's energies favour large dipoles more than r²SCAN's do, so it probably exaggerates differences between layers. The slab's free faces can set its gap. The melt's height is fixed by an assumed volume for each oxide, which the added thickness mostly repeats.", "note": "This is one small glass. Its step scatters from glass to glass by 0.6 to 1.2 V, depending on the layer, so only the mean of many is a prediction. A state's shares are as the DFT code divides it among the atoms, and another division would give other shares.", "zero_of_the_shifts": "The blank only adds HfO₂ to HfO₂, which should shift nothing, yet its vacuum step lies 0.26 ± 0.05 V from that of the stack with no layer, for an unknown cause. So the zero of these shifts is unsure by about that much, and those from the blank were mostly more negative than the measured ones.", "threshold_shift_of_all_cells_V": {"mean": -0.962, "standard_error": 0.072, "cells": 125, "mean_from_the_stack_with_no_layer": -0.69}, "r2SCAN": {"vacuum_step_hafnia_less_silica_eV": -0.485, "slab_gap_eV": 3.173, "highest_filled_state_shares": {"O": 0.73, "Si": 0.01, "Hf": 0.03, "Tl": 0.22, "Ti": 0.0}, "lowest_empty_state_shares": {"O": 0.22, "Si": 0.01, "Hf": 0.01, "Tl": 0.7, "Ti": 0.05}, "threshold_shift_V": -0.522, "largest_force_left_eV_per_angstrom": 0.949, "dopants": {"Ti": {"effective_coordination_number": 4.09, "oxygen_bond_angstrom": 1.852, "share_of_its_oxygens_on_Si": 0.56, "share_of_its_oxygens_on_Hf": 0.56}, "Tl": {"effective_coordination_number": 3.25, "oxygen_bond_angstrom": 2.625, "share_of_its_oxygens_on_Si": 0.63, "share_of_its_oxygens_on_Hf": 0.58}}, "Si_O_Si_bridges": 38, "oxygens_on_one_Si": 21, "O_O_bonds": 0}, "structure_from_the_learned_potentials": {"cell_angstrom": [10.5, 10.5, 29.0], "elements": "O Si O Si O O O O O O Si O Si O O O O Si O Si O O O Si O O Si O O O O Si Si Si O O Si O Si O O O O O O O Si Si Si O Si O Si Si O Si O O O O Si O Si Si O O O O O O Si O O Hf O O Hf Hf Hf Hf O Hf O O Hf O Hf Hf Hf Hf O Hf O O O Hf O O Hf Hf O O O O O O O O O O O Hf Hf O O O O O Hf O Hf Hf O Hf Hf O O O Hf O O O O O O O Hf O O O O O O O O Tl O Ti Tl Tl O O Tl Ti Tl O O O Tl", "tags": "011100111010010010100100011001100000111000110001110100000111101111111011211212222112122221111221122112222122121211212221211211122221121111121211111111111111111", "positions_angstrom": [[3.092, 1.121, 7.535], [1.915, 10.441, 11.229], [5.376, 5.714, 9.633], [7.482, 10.368, 10.559], [2.183, 6.984, 5.743], [3.866, 6.94, 7.784], [2.003, 10.299, 9.585], [0.981, 9.134, 11.742], [7.348, 1.424, 10.036], [9.058, 6.115, 8.452], [3.316, 7.11, 13.426], [5.565, 9.463, 7.376], [1.804, 0.98, 8.5], [0.485, 4.433, 8.826], [3.583, 2.873, 5.72], [0.832, 9.074, 6.382], [0.65, 0.962, 11.691], [8.568, 6.41, 6.942], [10.028, 2.133, 16.272], [7.041, 9.083, 7.938], [3.903, 4.361, 8.017], [2.164, 6.28, 12.563], [1.005, 6.893, 8.055], [4.42, 4.039, 6.503], [9.868, 6.897, 6.053], [6.515, 9.985, 11.786], [0.988, 2.904, 20.086], [9.535, 0.22, 5.374], [8.294, 2.97, 8.003], [0.334, 3.48, 18.649], [2.541, 8.429, 14.034], [8.001, 0.454, 5.906], [0.483, 0.132, 6.108], [3.167, 1.306, 5.929], [6.786, 10.088, 5.169], [8.024, 4.979, 6.319], [0.616, 3.323, 10.007], [5.569, 4.312, 12.006], [6.71, 0.403, 17.33], [7.524, 7.674, 7.184], [7.779, 2.079, 5.728], [0.487, 0.898, 7.555], [7.05, 9.155, 9.53], [9.632, 2.732, 10.266], [7.997, 10.326, 7.436], [5.934, 3.531, 6.71], [3.774, 6.914, 6.139], [8.149, 2.818, 9.614], [10.186, 10.156, 11.987], [4.446, 7.69, 12.36], [7.532, 3.424, 6.652], [1.261, 4.089, 11.308], [3.947, 5.738, 8.891], [5.308, 9.598, 5.779], [4.627, 8.132, 5.428], [0.841, 7.464, 6.531], [4.285, 0.281, 5.362], [6.854, 0.094, 15.717], [9.035, 10.085, 10.868], [3.283, 0.337, 11.904], [0.165, 0.669, 16.48], [4.343, 5.45, 5.675], [0.068, 5.984, 8.985], [6.295, 5.152, 10.863], [9.766, 7.555, 14.661], [0.33, 6.377, 10.556], [7.428, 4.134, 10.21], [2.822, 5.808, 10.024], [9.6, 9.891, 13.451], [1.712, 0.873, 5.297], [1.701, 5.668, 11.172], [6.989, 6.554, 11.416], [3.747, 3.109, 21.825], [4.494, 9.73, 19.827], [1.752, 4.474, 20.23], [8.947, 8.356, 23.779], [0.794, 8.954, 14.836], [10.244, 3.104, 23.407], [2.333, 8.357, 22.306], [4.996, 3.105, 23.409], [6.468, 10.105, 22.017], [8.091, 9.233, 14.949], [8.132, 3.283, 18.18], [8.996, 6.604, 21.822], [9.319, 0.238, 19.685], [8.947, 1.358, 23.779], [10.244, 6.604, 23.407], [10.245, 10.104, 23.408], [7.581, 1.355, 22.304], [1.859, 5.032, 18.239], [2.745, 8.624, 20.134], [3.785, 2.02, 18.588], [4.846, 3.756, 19.208], [8.996, 10.104, 21.822], [3.698, 8.358, 23.783], [7.069, 7.95, 18.42], [7.797, 7.965, 16.439], [3.698, 4.862, 23.783], [2.332, 4.858, 22.308], [5.13, 5.852, 19.652], [1.144, 8.191, 16.633], [0.888, 4.855, 23.83], [3.698, 1.358, 23.782], [8.948, 4.857, 23.78], [1.219, 6.607, 22.018], [1.021, 6.882, 18.941], [8.998, 3.105, 21.821], [6.141, 8.354, 23.827], [0.038, 9.046, 19.796], [6.469, 3.104, 22.018], [10.431, 1.676, 20.351], [4.995, 10.104, 23.408], [9.477, 6.544, 16.417], [8.086, 8.408, 20.132], [6.14, 1.355, 23.83], [3.941, 6.264, 14.61], [1.218, 3.105, 22.02], [1.219, 10.107, 22.019], [7.582, 4.855, 22.304], [7.688, 1.328, 20.275], [2.331, 1.356, 22.308], [9.867, 7.192, 19.983], [6.949, 8.119, 13.692], [7.581, 8.356, 22.304], [1.616, 8.996, 18.502], [3.568, 6.038, 18.396], [5.04, 1.177, 19.97], [3.747, 10.106, 21.824], [4.995, 6.604, 23.408], [6.468, 6.605, 22.017], [3.747, 6.608, 21.823], [2.861, 3.396, 17.451], [8.178, 0.186, 18.007], [0.89, 8.355, 23.831], [8.875, 6.704, 18.374], [5.895, 9.647, 18.042], [6.672, 2.912, 19.524], [6.955, 4.832, 20.242], [3.263, 10.397, 18.314], [0.89, 1.354, 23.831], [5.465, 7.918, 19.836], [6.14, 4.854, 23.829], [6.159, 6.252, 18.022], [9.686, 9.978, 15.938], [0.418, 5.202, 16.814], [3.787, 0.507, 14.3], [5.887, 1.785, 17.616], [6.178, 8.106, 12.133], [4.112, 7.847, 16.434], [5.005, 4.51, 16.263], [1.713, 2.299, 9.438], [1.426, 0.32, 15.466], [4.427, 2.227, 10.636], [9.541, 3.646, 17.179], [9.094, 5.804, 12.892], [8.591, 4.877, 15.965], [2.331, 1.932, 20.004], [0.482, 0.267, 18.03], [6.773, 3.177, 13.772]]}, "structure_after_r2SCAN": {"cell_angstrom": [10.5, 10.5, 29.0], "elements": "O Si O Si O O O O O O Si O Si O O O O Si O Si O O O Si O O Si O O O O Si Si Si O O Si O Si O O O O O O O Si Si Si O Si O Si Si O Si O O O O Si O Si Si O O O O O O Si O O Hf O O Hf Hf Hf Hf O Hf O O Hf O Hf Hf Hf Hf O Hf O O O Hf O O Hf Hf O O O O O O O O O O O Hf Hf O O O O O Hf O Hf Hf O Hf Hf O O O Hf O O O O O O O Hf O O O O O O O O Tl O Ti Tl Tl O O Tl Ti Tl O O O Tl", "tags": "011100111010010010100100011001100000111000110001110100000111101111111011211212222112122221111221122112222122121211212221211211122221121111121211111111111111111", "positions_angstrom": [[3.092, 1.121, 7.535], [2.016, 10.335, 11.207], [5.483, 5.813, 9.428], [7.635, 10.185, 10.654], [2.183, 6.984, 5.743], [3.866, 6.94, 7.784], [2.039, 10.289, 9.556], [1.228, 8.931, 11.666], [7.528, 1.256, 10.12], [9.058, 6.115, 8.452], [3.449, 6.871, 13.492], [5.565, 9.463, 7.376], [1.804, 0.98, 8.5], [0.496, 4.436, 8.804], [3.583, 2.873, 5.72], [0.832, 9.074, 6.382], [0.717, 0.725, 11.81], [8.568, 6.41, 6.942], [10.347, 1.972, 16.6], [7.041, 9.083, 7.938], [3.903, 4.361, 8.017], [2.263, 6.164, 12.59], [1.005, 6.893, 8.055], [4.42, 4.039, 6.503], [9.868, 6.897, 6.053], [6.685, 9.731, 11.883], [1.217, 2.632, 20.45], [9.535, 0.22, 5.374], [8.294, 2.97, 8.003], [0.55, 3.28, 19.046], [2.656, 8.119, 14.25], [8.001, 0.454, 5.906], [0.483, 0.132, 6.108], [3.167, 1.306, 5.929], [6.786, 10.088, 5.169], [8.024, 4.979, 6.319], [0.633, 3.34, 9.991], [5.061, 4.332, 11.549], [6.906, 0.048, 17.65], [7.524, 7.674, 7.184], [7.779, 2.079, 5.728], [0.487, 0.898, 7.555], [7.142, 9.112, 9.519], [9.664, 2.726, 10.257], [7.997, 10.326, 7.436], [5.934, 3.531, 6.71], [3.774, 6.914, 6.139], [8.172, 2.724, 9.628], [10.378, 9.817, 12.081], [4.559, 7.641, 12.521], [7.532, 3.424, 6.652], [1.282, 4.067, 11.294], [3.947, 5.738, 8.891], [5.308, 9.598, 5.779], [4.627, 8.132, 5.428], [0.841, 7.464, 6.531], [4.285, 0.281, 5.362], [7.015, -0.334, 16.057], [9.158, 9.8, 11.022], [3.401, 0.268, 11.825], [0.381, 0.452, 16.732], [4.343, 5.45, 5.675], [0.074, 5.988, 8.999], [6.207, 5.113, 10.71], [9.949, 7.28, 15.135], [0.386, 6.362, 10.549], [7.303, 3.951, 10.234], [2.877, 5.8, 10.055], [9.936, 9.395, 13.573], [1.712, 0.873, 5.297], [1.728, 5.644, 11.187], [6.914, 6.356, 11.518], [3.994, 2.812, 22.185], [4.72, 9.402, 20.188], [1.994, 4.208, 20.616], [9.194, 8.059, 24.14], [0.941, 8.774, 15.026], [10.491, 2.808, 23.768], [2.58, 8.06, 22.667], [5.243, 2.808, 23.77], [6.715, 9.808, 22.378], [8.301, 8.828, 15.305], [8.364, 3.058, 18.452], [9.244, 6.307, 22.182], [9.546, -0.046, 20.008], [9.194, 1.061, 24.14], [10.491, 6.307, 23.768], [10.492, 9.807, 23.769], [7.828, 1.058, 22.664], [2.194, 4.702, 18.617], [2.948, 8.325, 20.464], [4.036, 1.685, 18.966], [5.155, 3.469, 19.541], [9.243, 9.807, 22.182], [3.945, 8.061, 24.143], [7.334, 7.655, 18.81], [8.189, 7.735, 16.92], [3.945, 4.565, 24.144], [2.579, 4.561, 22.668], [5.392, 5.606, 20.151], [1.209, 7.962, 16.916], [1.135, 4.558, 24.19], [3.945, 1.061, 24.142], [9.195, 4.56, 24.141], [1.466, 6.31, 22.379], [1.17, 6.647, 19.092], [9.245, 2.808, 22.182], [6.388, 8.057, 24.188], [0.306, 8.791, 20.137], [6.716, 2.808, 22.379], [10.665, 1.388, 20.668], [5.242, 9.807, 23.769], [10.174, 6.523, 17.074], [8.382, 8.138, 20.499], [6.387, 1.058, 24.191], [4.172, 5.898, 14.529], [1.466, 2.808, 22.381], [1.466, 9.81, 22.38], [7.829, 4.558, 22.664], [7.941, 1.049, 20.623], [2.578, 1.06, 22.668], [10.137, 6.94, 20.383], [7.026, 7.857, 14.006], [7.828, 8.059, 22.665], [1.842, 8.755, 18.813], [3.826, 5.791, 18.917], [5.263, 0.84, 20.33], [3.994, 9.809, 22.184], [5.242, 6.307, 23.768], [6.715, 6.308, 22.377], [3.994, 6.311, 22.184], [3.145, 3.104, 17.858], [8.374, -0.123, 18.343], [1.137, 8.058, 24.192], [9.106, 6.36, 18.834], [6.095, 9.298, 18.394], [6.981, 2.645, 19.868], [7.232, 4.539, 20.618], [3.481, 10.095, 18.652], [1.137, 1.058, 24.192], [5.765, 7.648, 20.301], [6.387, 4.557, 24.19], [6.387, 5.987, 18.461], [9.823, 9.914, 16.042], [0.888, 4.904, 17.089], [4.112, -0.055, 14.188], [6.122, 1.455, 17.962], [6.336, 7.902, 12.38], [4.406, 7.318, 16.537], [5.6, 4.154, 17.049], [1.72, 2.284, 9.45], [1.658, 0.033, 15.763], [4.559, 1.934, 10.304], [9.832, 3.469, 17.519], [8.964, 5.088, 14.129], [9.069, 4.846, 16.435], [2.564, 1.665, 20.354], [0.645, -0.038, 18.274], [5.348, 3.574, 13.674]]}, "run_times": ["melt and quench of 2 cells with the learned potential PET-MAD, 64 runs (159 atoms): 1,997 to 5,311 s each on 4 vCPUs (AMD EPYC, Intel Xeon).", "r²SCAN relaxation, 125 runs (159 atoms): 112 to 1,273 s each on 16 vCPUs (AMD EPYC, Intel Xeon).", "HSE06 single point, 4 runs (159 atoms): 459 to 720 s each on 16 vCPUs (AMD EPYC)."]}